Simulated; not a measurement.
{"formula": "Rb2TcCl5F", "space_group": "I4mm", "property": "magnetic ground state among collinear orders", "method": {"name": "r²SCAN+rVV10", "program": "dft", "known_error": "On insulators without a U in our tests, it told rightly whether a magnet has a net moment or is an antiferromagnet in 124 of 135, missed measured ordered moments by 0.4 μB on average, and gave an order to 9 of 22 that really have none. Its competing phases and elements may have used any of our builds. Put on one zero, their energies agreed within 0.13 meV per atom in nine of ten, but about one magnetic run in fifty ended in another state."}, "notes": ["The moments are spins alone, and a site's is that within a sphere whose radius is about 0.4 of its atom's shortest bond. That holds only a third to three quarters of a 4d or 5d ion's spin.", "A label such as Cl1 counts that element's sites, in the structure's order.", "Without a U, the gap in r²SCAN+rVV10 of a compound with moments on an open d shell can be several times too narrow."], "caution": "Some of these results are doubtful; see the notes after them.", "structure": {"cell": {"a": 6.923, "c": 9.687}, "sites": [["Rb", "4b", 0, 0.5, 0], ["Tc", "2a", 0, 0, 0.2499], ["Cl", "2a", 0, 0, 0.0073], ["Cl", "8c", 0.2413, 0.2413, 0.2511], ["F", "2a", 0, 0, 0.4499]], "relaxed_in": "r²SCAN+rVV10", "starting_structure": "a calculated one from the Alexandria database"}, "values": {"magnetic_order": "antiferromagnetic", "kind_of_order_is_decided_in_this_method": true, "net_moment_μB_per_formula_unit": 0.0, "site_moments_μB": {"Tc": [1.62, -1.62], "Cl1": [0.05, -0.05], "Cl2": [0.04, -0.04], "F": [0.1, -0.1]}, "list_of_orders": [{"order": "the ground state's order (spins opposed in half of the Tc–Tc pairs at 6.89 Å and all at 6.92 Å)", "energy_meV_per_magnetic_atom": -7.9}, {"order": "spins opposed in half of the Tc–Tc pairs at 6.89 Å and half at 6.92 Å", "energy_meV_per_magnetic_atom": -5.2}, {"order": "spins opposed in all of the Tc–Tc pairs at 6.89 Å and none at 6.92 Å", "energy_meV_per_magnetic_atom": -4.8}, {"order": "parallel spins", "energy_meV_per_magnetic_atom": 0}]}, "ground_state": {"method": "r²SCAN+rVV10", "program": "dft", "energy_above_hull_meV_per_atom": 26}, "notes_on_the_results": {"notes": ["By their coarse meshes of k-points, the list's energies can be several meV off.", "Spins are opposed in half of the Tc–Tc pairs at 6.89 Å and in all at 6.92 Å. The spins form alternating (110) layers, 4.9 Å apart. With its spins parallel, the net moment is 3.00 μB per formula unit, which counts the spin outside the spheres too.", "This is the lowest state found from five collinear starts. The list's distances and energies, per Tc, are from rougher runs with fewer k-points, on the structure relaxed from parallel spins. With the full k-points, and relaxed only where that promised a gain, this state lies 7.8 meV per Tc below parallel spins. Relaxing this order promised next to no gain, so its structure is the one to which the parallel start relaxed. The list leaves out the state without moments, which lies at +1636."]}}